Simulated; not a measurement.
{"formula": "BiCoO(PO4)", "space_group": "P2_1/c", "property": "lattice thermal conductivity", "of": {"temperature_K": 300}, "method": {"name": "the phonons' Boltzmann equation with three-phonon, four-phonon and isotope scattering but none by spins, and wave-like tunnelling between branches, on forces from r²SCAN+U", "program": "The DFT code, phono3py 4.13 and FourPhonon 1.3, with our own scripts for the force constants", "known_error": "In our test of r²SCAN near 300 K on 44 crystals that are bonded in three dimensions, it lay typically 13% above single crystals' measured values and 50% above polycrystals', and one in ten was off by a factor of 2. None of those was a metal or a magnet, or held hydrogen."}, "notes": ["The conductivity is a mean over directions, for the perfect lattice as it is at 0 K, whether or not that survives to this temperature.", "The force constants were fitted to the forces in 36 randomly displaced supercells, with Born charges found by perturbation theory with PBEsol+U, on the crystal as relaxed in that, with a U of 3.32 eV on Co.", "The forces are those of the antiferromagnetic state that was calculated, at 0 K. Heat that the spins carry is left out, and so is their scattering of phonons. That scattering would lower the lattice's part, above all where the spins are disordered. In our test at 300 K, MnF₂, MnO and MnTe, and NiO and Fe₂O₃ with a U, came out at 0.7 to 1.4 times their measured conductivities, but Cr₂O₃ at 3.4 times.", "The strongest bonds set the cubic forces' share, which says little of a loosely held atom.", "The carriers' medians are weighted by the heat that each mode carries, and that of the free path needn't be the product of the other two. These medians follow whichever modes still carry the heat, so more scattering can raise them.", "Branches are counted from the lowest at each wavevector.", "The phonons' mesh has 135 wavevectors, and a listed mode's share of the heat is that of all its equivalent wavevectors together. The modes nearest Γ also stand for the longer waves that the mesh misses, so their shares, and those of the lowest frequencies, depend on the mesh.", "Tunnelling between branches is in the conductivity, and is left out of the shares of the heat and of the medians.", "The heat capacity and the diffusivity too are the vibrations' alone.", "Wavevectors q are in the reciprocal axes of the conventional cell.", "The vibrations are calculated without spin–orbit coupling, which can shift them with such heavy atoms.", "The remaining notes are on the crystal's structure and ground state.", "In our tests on oxides, the gap in r²SCAN with a U missed measured ones by 0.5 eV on average, and was about as often too wide as too narrow.", "With spin–orbit coupling a gap in r²SCAN+U is usually too narrow, so it needn't be nearer the real one than the gap without.", "r²SCAN+U can choose the wrong magnetic order, or give one to a crystal that really has none."], "caution": "Some of these results are doubtful; see the notes after them.", "values": {"conductivity_W_per_m_K": 2.3, "conductivity_by_axis_W_per_m_K": {"a": 2.4, "b": 2.1, "c": 2.5}, "isotopically_pure_conductivity_W_per_m_K": 2.3, "conductivity_in_100_nm_grains_W_per_m_K": 1.7, "conductivity_by_axis_within_one_100_nm_grain_W_per_m_K": {"a": 1.7, "b": 1.6, "c": 1.8}, "frequency_below_which_heat_is_carried_in_100_nm_grains_cm-1": {"50%": 48, "90%": 227}, "percent_of_heat_by_the_lowest_three_branches_in_100_nm_grains": 60, "lattice_thermal_diffusivity_mm2_per_s": 0.99, "isochoric_heat_capacity_MJ_per_m3_K": 2.32, "heat_carriers": {"median_free_path_nm": 31, "median_speed_km_per_s": 2.3, "median_lifetime_ps": 12, "percent_of_heat_capacity_that_carries_half_the_heat": 0.49}, "frequency_below_which_heat_is_carried_cm-1": {"50%": 43, "90%": 172}, "percent_of_heat_by_frequency_cm-1": {"0 to 50": 64, "50 to 100": 19, "100 to 150": 4, "150 to 200": 4, "200 to 250": 2, "250 to 300": 0, "300 to 350": 0, "350 to 400": 1, "over 400": 4}, "percent_of_heat_by_branch": {"1": 29, "2": 24, "3": 18, "4": 3, "5": 7, "6": 0, "7 to 96": 20}, "modes_that_carry_the_most_heat": [{"branch": 3, "at": "q = (1/9, 0, 0)", "equivalent_wavevectors": 2, "frequency_cm-1": 36, "speed_km_per_s": 4.4, "lifetime_ps": 36, "percent_of_heat": 7.8}, {"branch": 1, "at": "q = (0, 1/3, 0)", "equivalent_wavevectors": 2, "frequency_cm-1": 22, "speed_km_per_s": 2.1, "lifetime_ps": 58, "percent_of_heat": 4.6}, {"branch": 3, "at": "q = (0, 0, 1/5)", "equivalent_wavevectors": 2, "frequency_cm-1": 45, "speed_km_per_s": 4.2, "lifetime_ps": 18, "percent_of_heat": 4.6}, {"branch": 2, "at": "q = (1/9, 0, −1/5)", "equivalent_wavevectors": 2, "frequency_cm-1": 23, "speed_km_per_s": 2.3, "lifetime_ps": 58, "percent_of_heat": 4.4}, {"branch": 2, "at": "q = (1/9, 1/3, 0)", "equivalent_wavevectors": 4, "frequency_cm-1": 36, "speed_km_per_s": 2.6, "lifetime_ps": 18, "percent_of_heat": 3.3}, {"branch": 1, "at": "q = (1/9, 0, −1/5)", "equivalent_wavevectors": 2, "frequency_cm-1": 22, "speed_km_per_s": 2.4, "lifetime_ps": 38, "percent_of_heat": 3.0}, {"branch": 1, "at": "q = (0, 1/3, 1/5)", "equivalent_wavevectors": 4, "frequency_cm-1": 35, "speed_km_per_s": 2.3, "lifetime_ps": 18, "percent_of_heat": 2.5}, {"branch": 1, "at": "q = (1/9, 1/3, 0)", "equivalent_wavevectors": 4, "frequency_cm-1": 31, "speed_km_per_s": 2.3, "lifetime_ps": 16, "percent_of_heat": 2.4}], "heat_capacity_weighted_anharmonic_linewidth_percent_of_frequency": 2.9, "cubic_forces_at_classical_thermal_displacements_percent_of_harmonic": 13, "four_phonon_percent_of_heat_carrying_phonons_scattering": 9, "tunnelling_percent_of_conductivity": 17}, "structure": {"cell": {"a": 5.235, "b": 11.307, "c": 7.555, "beta": 113.29}, "sites": [["Bi", "4e", 0.075, 0.0992, 0.1902], ["Co", "4e", 0.4417, 0.0838, 0.817], ["P", "4e", 0.1892, 0.6513, 0.9765], ["O", "4e", 0.1287, 0.1723, 0.6114], ["O", "4e", 0.2388, 0.0222, 0.9843], ["O", "4e", 0.2706, 0.5821, 0.1666], ["O", "4e", 0.283, 0.5811, 0.8375], ["O", "4e", 0.3184, 0.7238, 0.5105]], "relaxed_in": "r²SCAN+U (U = 2.3 eV on Co)", "starting_structure": "a measured one from the Crystallography Open Database"}, "ground_state": {"method": "r²SCAN+U", "program": "dft", "energy_above_hull_meV_per_atom": 0, "magnetic_order": "antiferromagnetic"}, "notes_on_the_results": {"notes": ["Those differ slightly, which adds to the error of any difference between the runs, and can by itself fail a check.", "The conductivity would be 8% higher without four-phonon scattering, and unchanged in the relaxation-time approximation.", "Our own correction for the longest sound waves, which phono3py's mesh samples poorly, gives 18% of the conductivity.", "The grains' walls are taken to scatter every phonon. The conductivity in grains includes 0.38 W/(m K) of tunnelling, which was calculated again with the walls' scattering added to the modes' widths. The values by axis within one grain include tunnelling.", "Tunnelling isn't calculated again for the mean values without four-phonon scattering and with one isotope of each element, but is held at 0.38 W/(m K).", "By the fitted force constants, the lowest optical mode at Γ is 48 cm⁻¹, with 68% of its kinetic energy on Bi, 15% on Co and 13% on O; and the lowest mode of the waves that double the cell, at q = (0, 1/2, 0), is 32 cm⁻¹, with 60% of its kinetic energy on Bi, 18% on O and 15% on Co. Under 40 cm⁻¹ the fit can be off by tens of cm⁻¹, and can hide a weak instability. A mode can be low because its atoms are heavy, so these shares needn't show which atom is held most loosely.", "A separate calculation of its harmonic spectrum, by frozen waves, found no imaginary mode at its own wavevectors.", "The remaining notes are on the crystal's structure and ground state.", "The ground state's band edges weren't searched for again with spin–orbit coupling, so its gap with that may be too wide."]}, "run_times": {"this_property": ["Drawing of randomly displaced supercells: 8 s on 4 vCPUs (AMD EPYC).", "r²SCAN+U single point, 37 runs (spin-polarised): from 74 s (192 atoms, 1 k-point) to 29 min (320 atoms, 2 k-points) on 16 vCPUs, summing to 5.3 h.", "r²SCAN+U single point (320 atoms, 4 k-points, spin-polarised): 16 min on 32 vCPUs (AMD EPYC).", "r²SCAN+U single point, with its SCF unconverged, 2 runs (spin-polarised): 57 min (320 atoms, 1 k-point) and 3.3 h (256 atoms, 2 k-points) on 16 vCPUs (AMD EPYC).", "r²SCAN+U single point, 2 runs (spin-polarised): 69 min (320 atoms, 1 k-point) and 90 min (256 atoms, 2 k-points) on 32 vCPUs.", "PBEsol+U single point, 3 runs (64 atoms, spin-polarised): from 23 s (12 k-points) to 75 s (48 k-points) on 16 vCPUs (AMD EPYC), summing to 2.1 min.", "PBEsol+U search for the lowest filling of the orbitals (64 atoms, 4 k-points, spin-polarised, light settings): 3.5 min on 16 vCPUs (AMD EPYC).", "PBEsol+U relaxation (64 atoms, 12 k-points, spin-polarised, 6 steps): 56 s on 16 vCPUs (AMD EPYC).", "PBEsol+U single point with band energies, 3 runs (64 atoms, 48 k-points, spin-polarised): from 72 s (bands at 28 k-points) to 2.2 min (bands at 62 k-points) on 16 vCPUs (AMD EPYC), summing to 5.0 min.", "PBEsol+U DFPT permittivity and Born charges with their ground state (64 atoms, 12 k-points, 48-point k-mesh for the field's response in a reduced basis, spin-polarised): 17 min on 32 vCPUs (AMD EPYC).", "phono3py and FourPhonon, phonon Boltzmann transport with three-phonon scattering and randomly sampled four-phonon processes, after a fit of force constants to given forces (32 atoms, 135 three-phonon q-points): 9.5 min on 16 vCPUs (AMD EPYC).", "Together these used 260 vCPU-hours."]}}